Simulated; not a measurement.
{"formula": "La3FeAlS7", "space_group": "P6_3", "property": "a calculation that gave no result", "of": {"calculation": "a search for hops corrected in HSE06", "settings": {"ion": "S", "by": "vacancy", "directions": 1}}, "method": {"name": "a search for hops corrected in HSE06, for the crystal as relaxed in r²SCAN", "program": "dft"}, "notes": ["The remaining notes are on the crystal's structure and ground state.", "r²SCAN can choose the wrong magnetic order, or give one to a crystal that really has none."], "caution": "The crystal's structure or ground state is in some doubt; see the notes after the results.", "structure": {"cell": {"a": 10.193, "c": 6.088}, "sites": [["La", "6c", 0.1406, 0.3738, 0], ["Fe", "2a", 0, 0, 0.2927], ["Al", "2b", "1/3", "2/3", 0.4209], ["S", "2b", "1/3", "2/3", 0.7849], ["S", "6c", 0.0871, 0.2284, 0.5481], ["S", "6c", 0.1014, 0.5815, 0.2764]], "relaxed_in": "r²SCAN", "starting_structure": "a calculated one from the Materials Project"}, "ground_state": {"method": "r²SCAN", "program": "dft", "energy_above_hull_meV_per_atom": 0, "magnetic_order": "antiferromagnetic", "kind_of_order_is_decided_in_this_method": false}, "notes_on_the_results": {"notes": ["No barrier is given for S by vacancies, since in the vacancy's supercell, atoms over 4.5 Å from the vacancy ended with their orbitals filled otherwise than in the perfect crystal. The search ran in the learned potential PET-OMat, in a supercell of 96 atoms that repeats every 11.9 Å, with the crystal's lattice held. The vacancy is made by removing S²⁻, against a uniform background charge. The lattice is r²SCAN's, and HSE06's own could give another barrier. r²SCAN by the DFT code ran first, and put the saddle that seems to limit the path at 1.08 eV above one form of the vacancy, which needn't be the lowest in r²SCAN, with no correction for the cell's size. That isn't HSE06's value. In PET-OMat the perfect supercell is slightly unstable: relaxed from small random shifts, its atoms end up to 0.21 Å from their sites, and its energy falls by 1.3 meV per atom, or 0.12 eV in all. The hops are those of the distorted supercell, with one of each kind standing for the rest. As the potential relaxes it in this supercell, without DFT, the vacancy is lowest at S3 (1 atom of Al has moved 1.2 Å). It is 0.13 eV higher at S2 and 1.36 eV higher at S1. In HSE06, S3 is the lowest, and S2 is 0.42 eV higher. Energies are counted from the vacancy's lowest form, and the potential's values, in the same supercell, are in brackets. Those values and all of the potential's other figures below come from structures that the potential relaxed and DFT didn't. The vacancy's hop calculated in HSE06 is one from S2 to S2, of 3.66 Å, with its saddle at 1.21 eV (0.82). The potential's own energies, on structures that it relaxed and DFT didn't, give 0.82 eV in this supercell. Taken as they stand, DFT's give a path along c at 1.21 eV. That figure fails a check, so it may be far off, and doesn't count as a value. In the supercell the potential has 0.82 eV for the saddle that limits its own easiest path, and on the same structures, with no atom moved, a second potential, MACE-MPA-0, has 0.83 eV.", "The remaining notes are on the crystal's structure and ground state.", "The magnetic order is undecided, since the states that were compared may fill their orbitals differently.", "A distortion to a lower symmetry strains the crystal by up to 0.6% and shifts atoms by up to 0.04 Å, which is averaged out in the structure that is given.", "Without a U, the gap in r²SCAN of a compound with moments on an open d shell can be several times too narrow."]}, "run_times": {"this_calculation": ["PBEsol+U single point, 2 runs (48 atoms, 4 k-points, spin-polarised): 58 to 67 s each on 4 vCPUs (Intel Xeon).", "PBEsol+U search for the lowest filling of the orbitals (48 atoms, 4 k-points, spin-polarised, light settings): 7.8 min on 4 vCPUs (Intel Xeon).", "HSE06 single point, 2 runs (48 atoms, 2 k-points, spin-polarised): 66 s to 2.0 min each on 16 vCPUs.", "HSE06 single point, 13 runs (95 atoms, 3 k-points, spin-polarised, charged cell): 10 to 24 min each on 32 vCPUs (Intel Xeon), summing to 3.4 h.", "r²SCAN single point (48 atoms, 2 k-points, spin-polarised): 92 s on 4 vCPUs (Intel Xeon).", "r²SCAN single point, 25 runs (95 atoms, 3 k-points, spin-polarised, charged cell): 47 s to 8.3 min each on 16 vCPUs, summing to 64 min.", "The learned potential PET-OMat, relaxations and nudged elastic bands for a vacancy's hops, then single points of the smaller cell in MACE-MPA-0 (95 atoms, at least 8 paths, minima and saddles relaxed again with 287 atoms): 22 min on 16 vCPUs (AMD EPYC).", "The learned potential PET-OMat, finite-difference Hessian to precondition DFT's steps, 3 runs (95 atoms): 74 to 75 s each on 4 vCPUs (AMD EPYC), summing to 3.7 min.", "Together these used 135 vCPU-hours."]}}